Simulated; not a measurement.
{"formula": "RbTlPbF4", "space_group": "I4mm", "property": "effective masses", "method": {"name": "r²SCAN without spin–orbit coupling or phonons, as the bare bands' conductivity masses, averaged over each edge's carriers at 300 K", "program": "The DFT code and BoltzTraP2 26.3.1", "known_error": "Without spin–orbit coupling, masses in compounds of Tl, Pb, Bi, Po or At can be far off, and in our tests on two lead chalcogenides were about four times the measured ones or more."}, "notes": ["A carrier's mass is the harmonic mean over directions.", "The distance to the next band is the least at one k-point, among the states within 0.1 eV of the edge.", "Spin–orbit coupling on its heavy atoms can change the masses markedly.", "Values are capped at 50 mₑ. A heavier mass is only rough, and the interpolation's noise can make it far too light.", "Coordinates of k are in the reciprocal axes of the conventional cell.", "The remaining notes are on the crystal's structure and ground state.", "Without spin–orbit coupling, the gap in r²SCAN of a halide of Tl or Pb is typically about 10% too narrow.", "With spin–orbit coupling a gap in r²SCAN is usually too narrow, so it needn't be nearer the real one than the gap without."], "structure": {"cell": {"a": 4.044, "c": 17.61}, "sites": [["Rb", "2a", 0, 0, 0], ["Tl", "2a", 0, 0, 0.3305], ["Pb", "2a", 0, 0, 0.6814], ["F", "2a", 0, 0, 0.4581], ["F", "2a", 0, 0, 0.8381], ["F", "4b", 0, 0.5, 0.1189]], "relaxed_in": "r²SCAN", "starting_structure": "a calculated one from the Alexandria database"}, "values": {"electron_mass_mₑ": 0.74, "electron_masses_by_direction_mₑ": {"in the ab plane": 0.52, "along c": 3.8}, "electron_density_of_states_mass_mₑ": 2.5, "effective_density_of_conduction_states_at_300_K_per_cm3": 9.7e+19, "conduction_bottom_at": "near k = (0.4, 0, 1)", "distance_to_the_next_conduction_band_eV": 0.41, "hole_mass_mₑ": 2.8, "hole_masses_by_direction_mₑ": {"in the ab plane": 1.8, "along c": "over 50"}, "hole_density_of_states_mass_mₑ": 6.8, "effective_density_of_valence_states_at_300_K_per_cm3": 4.5e+20, "valence_top_at": "zone-boundary point k = (0.5, 0, 0.5)", "distance_to_the_next_valence_band_eV": 0.6}, "ground_state": {"method": "r²SCAN", "program": "dft", "energy_above_hull_meV_per_atom": 69, "magnetic_order": "none"}, "notes_on_the_results": {"notes": ["Holes, whose edge lies at the zone-boundary point k = (0.5, 0, 0.5): 1.84 mₑ in the ab plane and 2000 along c, with a harmonic mean of 2.75. Their density-of-states mass, with all bands and valleys, is 6.81 mₑ. At the edge's own wavevector, the next band lies 0.72 eV lower. Among the states within 0.1 eV of the edge, that vertical distance falls to about 0.60 eV."]}, "run_times": {"this_property": ["r²SCAN single point with band energies, 4 runs (7 atoms, 64 k-points): from 6 s (bands at 2 k-points) to 32 s (bands at 218 k-points) on 4 vCPUs (Intel Xeon), summing to 72 s.", "r²SCAN single point with band energies, 3 runs (7 atoms, 64 k-points): from 8 s (bands at 255 k-points) to 13 s (bands at 320 k-points) on 16 vCPUs (Intel Xeon), summing to 32 s.", "BoltzTraP2, band interpolation and Boltzmann transport (7 atoms, 3 bands, 718 irreducible k-points): 21 s on 4 vCPUs (Intel Xeon).", "Together these used 15 vCPU-minutes."]}}